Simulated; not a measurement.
{"material": "Nb₃Sn on SiGe(001)", "family": "metallic compounds on silicon and germanium", "design": {"semiconductor": "SiGe", "face": "(001)", "contact": "Nb3Sn"}, "name": "Nb₃Sn on SiGe(001)", "semiconductor": "SiGe", "semiconductor_face": "(001)", "contact": "Nb3Sn", "contact_structure": "relaxed from COD 1523423", "contact_space_group": "Pm-3n", "spin": "none, so any magnetic order is left out", "terminating_element": null, "segregated_element": null, "method": "Periodic cells of alternating semiconductor and contact, each with two interfaces and its own orientation of the contact, which takes the strain. The learned potential PET-MAD chose each cell's endings and arrangement. Our DFT code then relaxed all but the semiconductor's middle in r²SCAN (PAW, 480 eV). A barrier joins r²SCAN's Fermi level to the bulk's HSE06 band edges through the electrostatic potential in that middle, with spin–orbit coupling in the valence edge. It and the interface energy are means of the cell's two interfaces. The interface energy is against the bulk semiconductor and the strained contact, whose strain energy is the learned potential's, at the chemical potentials given, which are in the middle of any range that is left free, and against the pure element for any added atoms. That with no reservoir has each cell at the potentials that favour it least, of those that the two crystals allow. A relaxation has settled once its forces are under 0.12 eV/Å and the next step promises under 0.03 eV, or once they are under 0.35 eV/Å and two steps have gained under 0.03 eV.", "check_against_measurements": {"summary": "This method failed its comparison with measurements on such contacts. Against published barriers of 12 compound contacts on Si and Ge, half of them sputtered nitrides and most with one reading, it was 0.30 eV off (root mean square). The difference between two contacts was 0.36 eV off, which is worse than the 0.26 eV of predicting none, and had the right sign in only 7 of 18 pairs that differ by 0.2 eV or more. Three of the nitrides, including the worst miss, had an amorphous layer at the interface, which the calculation lacks, but it fails without them too. SiGe and interface energies are unchecked. So these values are this method's, and aren't known to be a real contact's.", "properties": {}}, "notes": ["every interface is clean and at 0 K; the search lets the outer 3 to 4 Å of each crystal mix, which for a reactive metal can take up most or all of the contact, as that may be only 11 Å thick", "the search is short and can miss the lowest arrangement, and the barriers have no image lowering or band bending", "the k-mesh is shifted to leave out the zone's centre, so states at a band's very edge aren't sampled; a negative barrier means that the Fermi level lies in the band, and its size is rough", "VASP supplied the band edges' small steps from the k-mesh to the true extrema, and the spin–orbit shift", "SiGe is an ordered crystal, which stands for the alloy with equal parts"], "caution": "Some of these results are doubtful; see the notes after them.", "electron_barrier_eV": 0.6, "hole_barrier_eV": 0.44, "hse06_band_gap_eV": 1.03, "interface_energy_J_per_m2": 0.74, "interface_energy_with_no_reservoir_J_per_m2": 0.85, "values_are": "means over the cells", "cells_without_a_result": 0, "barrier_standard_error_eV": 0.16, "barrier_standard_error_is": "from these cells' scatter", "chemical_potentials_against_the_elements_eV": {"Si": 0.01, "Ge": 0.01, "Nb": -0.17, "Sn": -0.53}, "cells": [{"contact_face": "(100)", "contact_strains_percent": [4.5, 4.5], "area_angstrom2": 61.5, "formula": "Ge34Nb33Si32Sn10", "electron_barrier_eV": 0.43, "hole_barrier_eV": 0.6, "interface_energy_J_per_m2": 0.75, "depth_of_the_deepest_atom_whose_bonding_differs_from_the_bulks_angstrom": 4.2, "k_mesh": [4, 4, 1], "largest_force_eV_per_angstrom": 0.069, "relaxation_settled": true, "thickest_mixed_layer_angstrom": 1.5, "contact_atoms": 43, "contact_atoms_over_3.6_angstrom_from_the_semiconductors": 24, "structure_from_the_learned_potential": {"lattice_angstrom": [[7.841, 0.0, 0.0], [0.0, 7.841, 0.0], [-0.723, 1.774, 35.881]], "species": ["Nb", "Nb", "Sn", "Sn", "Nb", "Nb", "Nb", "Nb", "Nb", "Nb", "Ge", "Ge", "Ge", "Ge", "Nb", "Si", "Si", "Si", "Si", "Ge", "Ge", "Ge", "Ge", "Si", "Si", "Si", "Si", "Ge", "Ge", "Ge", "Ge", "Si", "Si", "Si", "Si", "Ge", "Ge", "Ge", "Ge", "Si", "Si", "Si", "Si", "Ge", "Ge", "Ge", "Ge", "Si", "Si", "Si", "Si", "Ge", "Ge", "Ge", "Ge", "Si", "Si", "Si", "Si", "Ge", "Ge", "Ge", "Ge", "Si", "Si", "Si", "Si", "Ge", "Ge", "Ge", "Ge", "Nb", "Nb", "Si", "Si", "Si", "Ge", "Si", "Ge", "Nb", "Nb", "Nb", "Sn", "Nb", "Sn", "Nb", "Nb", "Sn", "Nb", "Nb", "Sn", "Nb", "Nb", "Nb", "Nb", "Nb", "Nb", "Nb", "Nb", "Sn", "Sn", "Nb", "Nb", "Sn", "Sn", "Nb", "Nb", "Nb", "Nb"], "cartesian_positions_angstrom": [[1.251, 2.982, -14.124], [5.188, 6.874, -14.097], [3.124, 0.939, -13.07], [7.018, 4.82, -12.924], [6.138, 1.959, -12.886], [2.207, 5.91, -12.852], [4.134, 3.899, -12.808], [0.242, -0.02, -12.765], [1.614, 3.152, -11.518], [5.315, 7.221, -11.52], [4.216, 1.943, -10.72], [0.223, 5.781, -10.586], [7.595, 1.478, -10.564], [3.693, 5.358, -10.522], [2.169, 7.807, -10.525], [5.878, 5.861, -9.24], [1.891, 2.077, -9.129], [5.874, 1.872, -8.978], [1.985, 5.827, -8.894], [5.907, 3.929, -7.735], [5.85, 7.744, -7.646], [1.978, 0.068, -7.624], [1.943, 3.885, -7.521], [3.976, 3.921, -6.255], [3.925, 0.002, -6.238], [-0.052, 3.923, -6.228], [-0.018, -0.002, -6.273], [3.921, 5.881, -4.852], [3.921, 1.96, -4.852], [0.0, 5.881, -4.852], [0.0, 1.96, -4.852], [5.881, 1.96, -3.465], [5.881, 5.881, -3.465], [1.96, 1.96, -3.465], [1.96, 5.881, -3.465], [5.881, 3.921, -2.079], [5.881, 0.0, -2.079], [1.96, 3.921, -2.079], [1.96, 0.0, -2.079], [0.0, 0.0, -0.693], [0.0, 3.921, -0.693], [3.921, 0.0, -0.693], [3.921, 3.921, -0.693], [0.0, 1.96, 0.693], [0.0, 5.881, 0.693], [3.921, 1.96, 0.693], [3.921, 5.881, 0.693], [1.96, 5.881, 2.079], [1.96, 1.96, 2.079], [5.881, 5.881, 2.079], [5.881, 1.96, 2.079], [1.96, 0.0, 3.465], [1.96, 3.921, 3.465], [5.881, 0.0, 3.465], [5.881, 3.921, 3.465], [3.921, 3.921, 4.852], [3.921, 0.0, 4.852], [7.841, 3.921, 4.852], [7.841, 0.0, 4.852], [3.966, 5.871, 6.228], [3.997, 1.966, 6.261], [7.788, 5.881, 6.212], [7.803, 1.964, 6.268], [1.933, 5.82, 7.52], [1.986, 1.974, 7.555], [5.91, 5.887, 7.703], [5.891, 1.966, 7.764], [1.952, 7.8, 8.796], [1.812, 3.954, 8.985], [5.926, 3.966, 9.176], [5.784, 0.01, 9.212], [3.828, 5.932, 9.335], [1.808, 1.883, 10.445], [0.001, 7.863, 10.529], [3.758, 3.819, 10.71], [7.688, 3.76, 10.967], [1.253, 5.747, 11.151], [3.466, 7.772, 11.182], [5.05, 1.742, 11.246], [7.41, 1.787, 12.648], [3.515, 5.722, 12.684], [5.53, 3.847, 12.795], [6.338, 6.72, 12.77], [1.445, 7.738, 12.861], [2.45, 2.859, 12.968], [0.467, 4.805, 13.805], [4.444, 0.805, 13.819], [6.463, 2.716, 15.282], [7.43, 7.653, 15.287], [5.453, 5.649, 15.306], [2.543, 6.633, 15.301], [3.594, 3.756, 15.344], [1.493, 1.692, 15.366], [0.544, 4.72, 16.526], [4.474, 0.793, 16.536], [1.505, 7.688, 17.858], [5.431, 3.764, 17.85], [7.446, 1.742, 17.86], [3.529, 5.665, 17.87], [2.525, 2.763, 17.864], [6.442, 6.683, 17.857], [0.552, 4.728, 19.121], [4.481, 0.796, 19.134], [6.447, 2.742, 20.441], [2.518, 6.673, 20.447], [3.538, 3.769, 20.422], [7.417, 7.653, 20.456], [1.475, 1.708, 20.353], [5.416, 5.65, 20.384]]}, "structure_relaxed_in_r2scan": {"lattice_angstrom": [[7.841, 0.0, 0.0], [0.0, 7.841, 0.0], [-0.912, 1.875, 35.945]], "species": ["Nb", "Nb", "Sn", "Sn", "Nb", "Nb", "Nb", "Nb", "Nb", "Nb", "Ge", "Ge", "Ge", "Ge", "Nb", "Si", "Si", "Si", "Si", "Ge", "Ge", "Ge", "Ge", "Si", "Si", "Si", "Si", "Ge", "Ge", "Ge", "Ge", "Si", "Si", "Si", "Si", "Ge", "Ge", "Ge", "Ge", "Si", "Si", "Si", "Si", "Ge", "Ge", "Ge", "Ge", "Si", "Si", "Si", "Si", "Ge", "Ge", "Ge", "Ge", "Si", "Si", "Si", "Si", "Ge", "Ge", "Ge", "Ge", "Si", "Si", "Si", "Si", "Ge", "Ge", "Ge", "Ge", "Nb", "Nb", "Si", "Si", "Si", "Ge", "Si", "Ge", "Nb", "Nb", "Nb", "Sn", "Nb", "Sn", "Nb", "Nb", "Sn", "Nb", "Nb", "Sn", "Nb", "Nb", "Nb", "Nb", "Nb", "Nb", "Nb", "Nb", "Sn", "Sn", "Nb", "Nb", "Sn", "Sn", "Nb", "Nb", "Nb", "Nb"], "cartesian_positions_angstrom": [[1.392, 2.912, -14.161], [5.305, 6.734, -14.14], [3.224, 0.798, -13.128], [7.18, 4.677, -12.929], [6.237, 1.86, -12.968], [2.292, 5.828, -12.971], [4.275, 3.774, -12.895], [0.351, -0.11, -12.784], [1.815, 2.979, -11.522], [5.311, 7.03, -11.527], [4.413, 1.825, -10.836], [0.136, 5.994, -10.675], [7.648, 1.453, -10.606], [3.561, 5.208, -10.634], [2.301, 7.815, -10.511], [5.79, 5.916, -9.2], [1.854, 2.102, -9.093], [5.927, 1.895, -8.984], [1.873, 5.761, -8.994], [5.891, 3.954, -7.744], [5.853, 7.782, -7.625], [1.964, 0.052, -7.666], [1.908, 3.901, -7.502], [3.963, 3.924, -6.258], [3.912, -0.0, -6.238], [-0.08, 3.931, -6.212], [-0.011, -0.003, -6.27], [3.921, 5.881, -4.852], [3.921, 1.96, -4.852], [0.0, 5.881, -4.852], [0.0, 1.96, -4.852], [5.881, 1.96, -3.465], [5.881, 5.881, -3.465], [1.96, 1.96, -3.465], [1.96, 5.881, -3.465], [5.881, 3.921, -2.079], [5.881, 0.0, -2.079], [1.96, 3.921, -2.079], [1.96, 0.0, -2.079], [0.0, 0.0, -0.693], [0.0, 3.921, -0.693], [3.921, 0.0, -0.693], [3.921, 3.921, -0.693], [0.0, 1.96, 0.693], [0.0, 5.881, 0.693], [3.921, 1.96, 0.693], [3.921, 5.881, 0.693], [1.96, 5.881, 2.079], [1.96, 1.96, 2.079], [5.881, 5.881, 2.079], [5.881, 1.96, 2.079], [1.96, 0.0, 3.465], [1.96, 3.921, 3.465], [5.881, 0.0, 3.465], [5.881, 3.921, 3.465], [3.921, 3.921, 4.852], [3.921, 0.0, 4.852], [7.841, 3.921, 4.852], [7.841, 0.0, 4.852], [3.994, 5.866, 6.201], [3.985, 1.978, 6.282], [7.797, 5.882, 6.219], [7.798, 1.964, 6.29], [1.984, 5.851, 7.482], [1.985, 1.957, 7.586], [5.9, 5.884, 7.687], [5.877, 1.957, 7.812], [2.146, 7.761, 8.858], [1.84, 4.067, 9.051], [5.891, 4.013, 9.201], [5.783, -0.058, 9.203], [3.783, 5.89, 9.854], [1.585, 1.899, 10.34], [-0.076, 7.801, 10.642], [3.714, 3.483, 10.713], [7.611, 3.826, 11.01], [1.217, 5.759, 11.175], [3.368, 8.022, 11.376], [5.204, 1.621, 11.4], [7.401, 1.829, 12.685], [3.417, 5.736, 12.691], [5.414, 3.882, 12.785], [6.272, 6.741, 12.819], [1.378, 7.778, 12.946], [2.366, 2.818, 12.941], [0.404, 4.806, 13.78], [4.371, 0.821, 13.884], [6.425, 2.757, 15.31], [7.418, 7.698, 15.333], [5.398, 5.651, 15.362], [2.487, 6.644, 15.35], [3.57, 3.778, 15.312], [1.458, 1.706, 15.395], [0.479, 4.754, 16.552], [4.425, 0.817, 16.578], [1.459, 7.755, 17.882], [5.403, 3.844, 17.867], [7.449, 1.781, 17.889], [3.541, 5.712, 17.891], [2.51, 2.834, 17.869], [6.424, 6.745, 17.901], [0.481, 4.722, 19.149], [4.403, 0.835, 19.166], [6.402, 2.749, 20.462], [2.453, 6.668, 20.444], [3.494, 3.808, 20.478], [7.378, 7.679, 20.532], [1.419, 1.687, 20.328], [5.346, 5.643, 20.387]]}}, {"contact_face": "(210)", "contact_strains_percent": [4.5, -6.5], "area_angstrom2": 61.5, "formula": "Ge32Nb39Si35Sn11", "electron_barrier_eV": 0.76, "hole_barrier_eV": 0.28, "interface_energy_J_per_m2": 0.73, "rough_electron_barriers_at_the_semiconductors_upper_and_lower_faces_from_the_field_in_its_middle_eV": [0.7, 0.82], "depth_of_the_deepest_atom_whose_bonding_differs_from_the_bulks_angstrom": 4.1, "k_mesh": [6, 2, 1], "largest_force_eV_per_angstrom": 0.66, "relaxation_settled": false, "thickest_mixed_layer_angstrom": 2.2, "contact_atoms": 50, "contact_atoms_over_3.6_angstrom_from_the_semiconductors": 27, "structure_from_the_learned_potential": {"lattice_angstrom": [[3.921, 3.921, 0.0], [-7.841, 7.841, 0.0], [5.578, -2.122, 37.323]], "species": ["Nb", "Nb", "Nb", "Sn", "Nb", "Nb", "Sn", "Nb", "Nb", "Sn", "Nb", "Nb", "Nb", "Si", "Nb", "Si", "Ge", "Si", "Nb", "Ge", "Nb", "Si", "Ge", "Si", "Si", "Si", "Ge", "Ge", "Ge", "Ge", "Ge", "Si", "Si", "Si", "Si", "Ge", "Ge", "Ge", "Ge", "Si", "Si", "Si", "Si", "Ge", "Ge", "Ge", "Ge", "Si", "Si", "Si", "Si", "Ge", "Ge", "Ge", "Ge", "Si", "Si", "Si", "Si", "Ge", "Ge", "Ge", "Ge", "Si", "Si", "Si", "Si", "Ge", "Ge", "Ge", "Ge", "Si", "Si", "Si", "Si", "Ge", "Ge", "Ge", "Nb", "Nb", "Ge", "Si", "Si", "Si", "Nb", "Nb", "Si", "Nb", "Sn", "Nb", "Nb", "Sn", "Nb", "Nb", "Sn", "Nb", "Nb", "Nb", "Nb", "Sn", "Nb", "Nb", "Nb", "Nb", "Sn", "Nb", "Nb", "Sn", "Nb", "Nb", "Nb", "Nb", "Sn", "Nb", "Nb", "Sn", "Nb"], "cartesian_positions_angstrom": [[1.582, 6.316, -15.69], [-2.418, 10.297, -15.637], [0.591, 1.424, -15.674], [-0.355, 8.363, -15.636], [2.56, 3.427, -15.63], [-1.56, 5.597, -15.131], [-4.757, 8.68, -14.332], [0.09, 4.01, -13.895], [-2.113, 8.063, -13.342], [-1.102, 1.377, -13.313], [-3.238, 11.023, -13.289], [0.675, 7.176, -13.14], [-4.095, 6.14, -12.974], [-1.538, 5.603, -12.558], [1.673, 2.452, -12.276], [-5.571, 7.771, -11.486], [0.61, 4.966, -11.321], [-0.768, 8.14, -11.119], [-3.373, 9.109, -11.056], [3.518, 3.833, -10.785], [-2.079, 3.935, -10.631], [-0.032, 2.242, -10.262], [-3.635, 6.393, -10.18], [-5.729, 9.804, -9.286], [-1.43, 5.912, -8.889], [-5.774, 5.86, -9.035], [1.055, 5.848, -8.916], [-1.99, 3.962, -7.585], [-5.886, 7.876, -7.706], [1.95, 3.849, -7.71], [-1.922, 7.88, -7.562], [3.917, 3.953, -6.294], [0.018, 3.868, -6.265], [-3.918, 3.94, -6.19], [-3.946, 7.847, -6.267], [0.0, 1.96, -4.852], [0.0, 5.881, -4.852], [-3.921, 5.881, -4.852], [-3.921, 9.802, -4.852], [-1.96, 9.802, -3.465], [1.96, 1.96, -3.465], [-1.96, 1.96, -3.465], [-1.96, 5.881, -3.465], [-5.881, 7.841, -2.079], [1.96, 3.921, -2.079], [-1.96, 3.921, -2.079], [-1.96, 7.841, -2.079], [-3.921, 3.921, -0.693], [-3.921, 7.841, -0.693], [3.921, 3.921, -0.693], [0.0, 3.921, -0.693], [-3.921, 5.881, 0.693], [-3.921, 9.802, 0.693], [0.0, 1.96, 0.693], [0.0, 5.881, 0.693], [-1.96, 1.96, 2.079], [-1.96, 5.881, 2.079], [-5.881, 5.881, 2.079], [1.96, 1.96, 2.079], [-1.96, 3.921, 3.465], [-1.96, 7.841, 3.465], [-5.881, 7.841, 3.465], [1.96, 3.921, 3.465], [3.921, 3.921, 4.852], [0.0, 3.921, 4.852], [0.0, 7.841, 4.852], [-3.921, 7.841, 4.852], [0.011, 1.95, 6.239], [0.01, 5.872, 6.238], [-3.868, 5.889, 6.266], [-3.888, 9.808, 6.219], [1.96, 5.822, 7.621], [-5.844, 9.747, 7.61], [-5.847, 5.92, 7.662], [-1.904, 5.917, 7.702], [2.019, 3.867, 8.974], [-2.175, 3.824, 8.978], [-5.507, 7.953, 9.131], [-3.835, 5.832, 9.495], [-2.96, 9.136, 9.894], [-1.301, 7.108, 9.908], [-0.079, 3.292, 10.011], [-4.04, 11.471, 10.66], [0.902, 6.445, 11.2], [-1.466, 4.9, 11.652], [-5.668, 8.908, 11.742], [-6.14, 6.253, 12.033], [1.424, 3.991, 11.968], [-3.407, 7.098, 12.051], [-0.528, 1.973, 12.128], [-0.687, 8.26, 12.442], [-4.068, 11.281, 13.512], [0.837, 6.604, 13.761], [-2.314, 5.857, 14.313], [-0.348, 3.875, 14.358], [-5.247, 6.849, 14.391], [1.597, 1.788, 14.393], [-3.293, 8.748, 14.434], [2.327, 5.118, 15.155], [-0.715, 8.191, 15.537], [-3.867, 11.304, 16.341], [-3.022, 6.566, 16.743], [-0.174, 5.62, 16.794], [-2.094, 3.691, 16.794], [-5.049, 8.563, 16.838], [0.774, 2.727, 16.851], [-2.295, 9.73, 17.427], [2.377, 5.055, 18.096], [-0.706, 8.129, 18.582], [0.095, 3.416, 19.265], [-4.85, 10.303, 19.252], [-6.78, 8.379, 19.26], [-1.91, 5.412, 19.23], [-3.895, 7.423, 19.256], [0.812, 6.62, 19.921], [-2.256, 9.702, 20.426], [2.434, 5.05, 21.051]]}, "structure_relaxed_in_r2scan": {"lattice_angstrom": [[3.921, 3.921, 0.0], [-7.841, 7.841, 0.0], [6.35, -2.64, 37.122]], "species": ["Nb", "Nb", "Nb", "Sn", "Nb", "Nb", "Sn", "Nb", "Nb", "Sn", "Nb", "Nb", "Nb", "Si", "Nb", "Si", "Ge", "Si", "Nb", "Ge", "Nb", "Si", "Ge", "Si", "Si", "Si", "Ge", "Ge", "Ge", "Ge", "Ge", "Si", "Si", "Si", "Si", "Ge", "Ge", "Ge", "Ge", "Si", "Si", "Si", "Si", "Ge", "Ge", "Ge", "Ge", "Si", "Si", "Si", "Si", "Ge", "Ge", "Ge", "Ge", "Si", "Si", "Si", "Si", "Ge", "Ge", "Ge", "Ge", "Si", "Si", "Si", "Si", "Ge", "Ge", "Ge", "Ge", "Si", "Si", "Si", "Si", "Ge", "Ge", "Ge", "Nb", "Nb", "Ge", "Si", "Si", "Si", "Nb", "Nb", "Si", "Nb", "Sn", "Nb", "Nb", "Sn", "Nb", "Nb", "Sn", "Nb", "Nb", "Nb", "Nb", "Sn", "Nb", "Nb", "Nb", "Nb", "Sn", "Nb", "Nb", "Sn", "Nb", "Nb", "Nb", "Nb", "Sn", "Nb", "Nb", "Sn", "Nb"], "cartesian_positions_angstrom": [[1.286, 6.203, -15.618], [-2.669, 10.192, -15.57], [0.324, 1.318, -15.618], [-0.656, 8.221, -15.579], [2.301, 3.306, -15.572], [-1.855, 5.442, -15.081], [-5.012, 8.623, -14.269], [-0.197, 3.857, -13.809], [-2.37, 7.968, -13.238], [-1.372, 1.235, -13.297], [-3.432, 10.936, -13.168], [0.529, 7.118, -13.04], [-4.375, 6.022, -13.079], [-1.808, 5.477, -12.556], [1.382, 2.332, -12.116], [-5.723, 7.618, -11.395], [0.423, 5.0, -11.242], [-0.903, 8.124, -10.947], [-3.59, 9.071, -10.986], [3.307, 3.765, -10.774], [-1.91, 3.797, -10.576], [-0.16, 1.986, -9.895], [-3.585, 6.346, -10.328], [-5.793, 9.802, -9.194], [-1.321, 6.05, -9.065], [-5.872, 5.806, -9.073], [1.126, 5.906, -8.735], [-1.953, 4.08, -7.641], [-5.835, 7.812, -7.698], [1.955, 3.858, -7.633], [-1.926, 7.839, -7.563], [3.95, 3.947, -6.278], [-0.004, 3.884, -6.242], [-3.898, 3.948, -6.213], [-3.914, 7.832, -6.243], [0.0, 1.96, -4.852], [0.0, 5.881, -4.852], [-3.921, 5.881, -4.852], [-3.921, 9.802, -4.852], [-1.96, 9.802, -3.465], [1.96, 1.96, -3.465], [-1.96, 1.96, -3.465], [-1.96, 5.881, -3.465], [-5.881, 7.841, -2.079], [1.96, 3.921, -2.079], [-1.96, 3.921, -2.079], [-1.96, 7.841, -2.079], [-3.921, 3.921, -0.693], [-3.921, 7.841, -0.693], [3.921, 3.921, -0.693], [0.0, 3.921, -0.693], [-3.921, 5.881, 0.693], [-3.921, 9.802, 0.693], [0.0, 1.96, 0.693], [0.0, 5.881, 0.693], [-1.96, 1.96, 2.079], [-1.96, 5.881, 2.079], [-5.881, 5.881, 2.079], [1.96, 1.96, 2.079], [-1.96, 3.921, 3.465], [-1.96, 7.841, 3.465], [-5.881, 7.841, 3.465], [1.96, 3.921, 3.465], [3.921, 3.921, 4.852], [0.0, 3.921, 4.852], [0.0, 7.841, 4.852], [-3.921, 7.841, 4.852], [0.021, 1.944, 6.213], [-0.044, 5.895, 6.294], [-3.931, 5.875, 6.226], [-3.925, 9.807, 6.216], [1.997, 5.841, 7.615], [-5.872, 9.742, 7.626], [-5.884, 5.766, 7.637], [-2.015, 6.408, 7.712], [2.318, 3.894, 9.051], [-1.802, 3.954, 8.928], [-5.36, 7.801, 8.963], [-3.786, 5.523, 9.456], [-2.615, 8.178, 9.679], [-0.452, 6.641, 9.931], [0.236, 2.856, 9.788], [-3.666, 10.631, 10.46], [1.366, 5.902, 11.188], [-1.181, 4.358, 11.612], [-5.288, 8.309, 11.593], [-5.66, 5.675, 11.681], [1.844, 3.388, 11.799], [-3.005, 6.53, 11.989], [-0.099, 1.412, 11.852], [-0.234, 7.716, 12.391], [-3.603, 10.715, 13.291], [1.234, 5.985, 13.721], [-1.873, 5.252, 14.221], [0.097, 3.254, 14.197], [-4.854, 6.259, 14.254], [2.054, 1.194, 14.264], [-2.894, 8.176, 14.317], [2.817, 4.52, 15.001], [-0.316, 7.594, 15.442], [-3.407, 10.683, 16.154], [-2.596, 5.922, 16.63], [0.292, 5.013, 16.666], [-1.646, 3.061, 16.649], [-4.601, 7.949, 16.713], [1.242, 2.124, 16.702], [-1.853, 9.134, 17.308], [2.852, 4.424, 17.96], [-0.231, 7.47, 18.466], [0.568, 2.771, 19.118], [-4.347, 9.678, 19.134], [-6.292, 7.747, 19.123], [-1.442, 4.76, 19.086], [-3.358, 6.842, 19.126], [1.27, 5.967, 19.778], [-1.733, 9.086, 20.284], [2.942, 4.418, 20.945]]}}], "notes_on_the_results": {"notes": ["the relaxation of cell 2 stopped before it had settled, so those values aren't a fully relaxed interface's", "in all of its cells the two crystals have mixed, so the interface isn't abrupt: the barrier there is that of the mixed layer found, and not of the contact's own crystal and face, and the interface energy includes the heat of that reaction, as far as this thin cell and short search let it go", "the search could add or remove atoms at the chemical potentials given, as if from a reservoir, and the interface energy includes what that gained; had the two crystals been their only source, with pure elements left over, the same cells would give 0.85 J/m², or less if those elements reacted in turn"]}, "run_times": ["structure search with the learned potential PET-MAD, 2 runs (109 to 117 atoms): 552 to 773 s each on 16 vCPUs (AMD EPYC).", "r²SCAN relaxation in our DFT code, 2 runs (109 to 117 atoms): 258 to 429 s each on 16 vCPUs (AMD EPYC, Intel Xeon).", "r²SCAN single point in our DFT code (109 atoms): 337 s on 16 vCPUs (AMD EPYC).", "r²SCAN single point in our DFT code (117 atoms): 77 s on 16 vCPUs (AMD EPYC)."]}